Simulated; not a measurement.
{"formula": "RhGeTe3", "space_group": "R-3", "property": "band gap under pressure", "method": {"name": "r²SCAN+rVV10, from cells of slightly less and more volume with the shape and atoms relaxed, at 0 K", "program": "dft", "known_error": "In our tests of r²SCAN on nine mostly stiff crystals without moments, the gap's dE/d ln V was on average 1.0 eV from the measured one and its dE/dP 7 meV per GPa, though a soft crystal's error per GPa can be many times that."}, "notes": ["Its molecules, chains or layers are only weakly bound to one another, so the modulus, and any slope per GPa, is rough.", "The remaining notes are on the crystal's structure and ground state.", "With spin–orbit coupling a gap in r²SCAN+rVV10 is usually too narrow, so it needn't be nearer the real one than the gap without."], "caution": "Some of these results are doubtful; see the notes after them.", "values": {"gap_slope_with_pressure_meV_per_GPa": -278, "gap_slope_with_log_volume_eV": 7.41, "least_direct_gap_slope_with_log_volume_eV": 2.79, "hydrostatic_bulk_modulus_GPa": 26.7}, "structure": {"cell": {"a": 6.815, "c": 19.986}, "sites": [["Rh", "6c", 0, 0, 0.1652], ["Ge", "6c", 0, 0, 0.4403], ["Te", "18f", 0.0042, 0.3801, 0.4192]], "relaxed_in": "r²SCAN+rVV10", "starting_structure": "a calculated one from the Alexandria database"}, "ground_state": {"method": "r²SCAN+rVV10", "program": "dft", "energy_above_hull_meV_per_atom": 26, "band_gap_eV": 0.31, "band_gap_with_spin_orbit_eV": 0.11, "magnetic_order": "none"}, "notes_on_the_results": {"notes": ["With 1% less and more volume (steps of 0.01 in ln V), and the shape and atoms relaxed, the pressure changes by +0.28 and −0.25 GPa, which is a bulk modulus of 26.7 GPa. Each 1% of volume changes a by 0.07% and c by 0.87%.", "The r²SCAN+rVV10 gap changes by −75 meV when squeezed and by +73 meV when stretched, so dE/d ln V is 7.41 eV and dE/dP is −277.6 meV per GPa.", "The least direct gap changes by −28 meV when squeezed and by +27 meV when stretched, so its dE/d ln V is 2.79 eV and its dE/dP is −104.5 meV per GPa.", "Spin–orbit coupling more than halves the gap in r²SCAN+rVV10, so these values, which leave it out, may be far off.", "The remaining notes are on the crystal's structure and ground state.", "In r²SCAN+rVV10, a gap as narrow as this crystal's is often half the real one, or less."]}, "run_times": {"this_property": ["r²SCAN+rVV10 relaxation in a fixed cell, 5 runs (10 atoms, 196 k-points): from 9 s (1 step) to 15 s (4 steps) on 16 vCPUs (AMD EPYC), summing to 52 s.", "r²SCAN+rVV10 single point with band energies, 3 runs (10 atoms, 98 k-points, bands at 39 k-points): 7 to 8 s each on 16 vCPUs (AMD EPYC), summing to 22 s.", "Together these used 20 vCPU-minutes."]}}